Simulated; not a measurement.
{"formula": "InAl7N8", "space_group": "Cm", "property": "point defect", "of": {"defect": "Si on Al's site", "site": ["Al", "4b", 0.2497, 0.2528, 0.5039]}, "method": {"name": "r²SCAN supercell at one k-point, searched from several starting structures in PBEsol, corrected for its size, and set against HSE06's band edges, with the energies of the states that are stable or nearly so from a larger supercell of 128 atoms", "program": "VASP 6.6.1, with our DFT code for the band edges and the permittivity, and pydefect 0.10.1 for the correction", "known_error": "Twenty donors' levels were 0.15 eV from measured ones on average, but the seven deeper than 0.1 eV were 0.4 off and the worst 1.4; formation energies were 0.5 eV off for Schottky and Frenkel pairs, nearly all in halides, and a like calculation of neutral oxygen vacancies was 0.8 eV off; those tests had no larger supercell."}, "notes": ["A DX centre isn't ruled out, since the search has missed that deep state of charge −1 in other such donors. Only the nearest neighbours are listed, so longer bonds may be left out. An element's sites are numbered in the order in which the structure lists them. HSE06 often makes so wide a gap too narrow, by a few tenths of an eV or, in the widest, by over 2 eV, so levels may lie further from one edge or both than is given, and one just inside the true gap may be missed. The edges' error also passes into the formation energies of charged states, and of those with a shallow or localised carrier.", "The remaining notes are on the crystal's structure and ground state.", "The gap in r²SCAN is typically 20 to 30% too narrow, by our tests."], "caution": "Some of these results are doubtful; see the notes after them.", "structure": {"cell": {"a": 10.17, "b": 6.314, "c": 7.463, "beta": 132.77}, "sites": [["In", "2a", 0, 0, 0], ["Al", "2a", 0.0872, 0, 0.6678], ["Al", "2a", 0.5007, 0, 0.0077], ["Al", "2a", 0.5767, 0, 0.6676], ["Al", "4b", 0.2497, 0.2528, 0.5039], ["Al", "4b", 0.3372, 0.2498, 0.1753], ["N", "2a", 0.2086, 0, 0.0022], ["N", "2a", 0.277, 0, 0.6696], ["N", "2a", 0.6919, 0, 0.0059], ["N", "2a", 0.7505, 0, 0.6437], ["N", "4b", 0.0273, 0.2674, 0.1858], ["N", "4b", 0.4389, 0.2528, 0.5055]], "relaxed_in": "r²SCAN", "starting_structure": "an ordered model of a disordered alloy, made by putting other elements into a structure from the Materials Project or the Crystallography Open Database and relaxing it with the learned potential PET-OMat"}, "values": {"host_band_gap_eV": 4.53, "stable_charges": [1, 0], "transition_levels": [{"charges": "+1/0", "above_valence_band_eV": 4.47, "below_conduction_band_eV": 0.06, "kind": "shallow donor"}], "formation_energy_with_fermi_level_at_valence_band_top_eV": {"+1": -2.28, "0": 2.19}, "formation_energy_with_fermi_level_in_mid_gap_eV": -0.02, "growth_for_these_energies": {"chemical_potentials_from_elements_at_0_K_eV": {"Si": -2.73, "Al": -3.06}, "in_equilibrium_with": ["the phases into which the crystal would decompose, in its place", "elemental In", "solid AlN from the Materials Project", "solid Si₃N₄ from the Materials Project"]}}, "ground_state": {"method": "r²SCAN", "program": "our DFT code", "energy_above_hull_meV_per_atom": 46, "magnetic_order": "none"}, "notes_on_the_results": {"notes": ["Charges from +1 to −1 were calculated, in a supercell of 64 atoms whose images lie 9.8 Å apart. There, at one mean-value k-point, away from Γ, VASP relaxed 38 defect structures with PBEsol, and then, with r²SCAN, the best at each charge that the defect held. A relaxation stops, often at its first step in the second functional, once it is predicted to gain under 4 meV more in the first or 8 meV in the second, and that gain is counted. One that runs out of steps may have up to 50 meV left. The size correction (after Kumagai and Oba) uses a static permittivity of 8.2 to 9.5 by axis. Each of three sites of Al had its own search through the charges. The numbers here are for the site Al4, on which the defect costs least in r²SCAN, to within 0.05 eV, at a charge of +1. Of the five sites that Al has, only three were calculated.", "Aligned by the mean electrostatic potential, HSE06's valence-band top lies 0.64 eV below r²SCAN's, and its conduction-band bottom 0.08 eV above r²SCAN's, whose gap is 3.81 eV with the supercell's settings. Unless it is said below, a deep level stays put while those edges move, so its depth changes by that edge's shift.", "With r²SCAN, VASP also relaxed the states that are stable or nearly so in a larger supercell, of 128 atoms whose images lie 12.0 Å apart, and corrected them likewise. That changed their energies by +0.01 eV at +1. The results include those changes, while the structures and any other state's energy are the first cell's. Counting from the valence-band top, the first cell alone gave (+1/0) shallow, about 0.055 eV from the conduction-band bottom by a hydrogen-like model.", "The level (+1/0) is shallow: no deeper state of its electron was found by a search that began in PBEsol, and a hydrogen-like model with a calculated band mass of 0.3 free-electron masses binds it by roughly 0.055 eV.", "At a charge of +1, it has 4 N at 1.75 to 1.80 Å, where Al had 4 N at 1.86 to 1.92 Å.", "By these energies the crystal can't form from N₂ at 1000 K and 1 bar (−1.03 eV for N), so, of the growths that its competing phases allow, the one that needs the least of that gas is taken, whether or not it is the best. These energies put the crystal 46 meV per atom above its competing phases of other formulas, so it is taken as level with them, which narrows the chemical potentials' range or fixes them.", "The levels on the other sites are only for information, and are from r²SCAN's energies in the first supercell, counted from HSE06's valence-band top. On Al5 it costs 0.16 eV more in mid-gap, and has (+1/0) shallow, about 0.055 eV from the conduction-band bottom by a hydrogen-like model. On Al1 it costs 0.26 eV more in mid-gap, and has (+1/0) shallow, about 0.055 eV from the conduction-band bottom by a hydrogen-like model.", "With the Fermi level at the valence-band top, the formation energy is 7.82 eV at a charge of −1. By these runs that charge is never stable, and in a larger cell the defect may not keep it.", "With the Fermi level less than 2.28 eV above the valence-band top its energy is below zero, so it would form until it had pushed the Fermi level back."]}, "run_times": {"this_property": ["Our DFT code, r²SCAN single point (16 atoms, 63 k-points): 10 s on 4 vCPUs (AMD EPYC).", "Our DFT code, HSE06 single point (16 atoms, 32 k-points): 27 s on 16 vCPUs (AMD EPYC).", "Our DFT code, r²SCAN single point with band energies (16 atoms, 108 k-points, bands at 4 k-points): 10 s on 4 vCPUs (AMD EPYC).", "Our DFT code, r²SCAN DFPT Γ-point phonons, permittivity and Born charges with their ground state (16 atoms, 63 k-points, 63-point k-mesh for the density and further k-points of its own for the field's response): 34 s on 16 vCPUs (Intel Xeon).", "pydefect, finite-size charge corrections, 49 runs: 2 to 3 s each on 4 vCPUs, summing to 1.9 min.", "Its runs, timed or not, include those on the perfect crystal, and any on an element, but not those behind its hull of competing phases."]}}